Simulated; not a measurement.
{"film": "NiAl", "face": "NiAl(100)", "precursor": "Ni(iPr-dad)2", "co_reactants": ["Al(CH3)3"], "abbreviations": {"iPr-dad": "1,4-diisopropyl-1,4-diazabutadiene, C8H16N2"}, "about": "A calculated cycle of thermal atomic layer deposition (ALD), in growth on one face of the film itself, so it says nothing of nucleation on another material. Its values are calculated, and use a measurement only where they say so. The precursor and the process may never have been tried, and volatility wasn't calculated. * marks an adsorbed species, (g) a gas and (s) a solid. Formulas show which atoms are joined, and no multiple bonds.", "caveat": "In rev-vdW-DF2's tests of this slab with Cl, CO and an adatom, a finer k-mesh than the energies' moved an energy of adsorption by up to 0.02 eV (1.4%), a wider cell (where the site was the same) by 0.007 eV (0.4%), and more held layers by 0.03 eV (1.9%), where the percentages are of those energies' mean size.", "series": ["Thermal ALD on NiAl(100) with Al(CH3)3, in which the metal's precursor changes", "Thermal ALD on NiAl(100) from Ni(iPr-dad)2, in which the co-reactant changes", "Thermal ALD from Ni(iPr-dad)2 and Al(CH3)3, in which the film or its face changes"], "conditions": "Ni(iPr-dad)2 at 10 Pa for 2 s, then Al(CH3)3 at 100 Pa for 10 s, each followed by 5 s in vacuum. Single Al(CH3)3 units are in equilibrium with larger molecules, which are taken to land as such units with no barrier.", "method": {"slab": "The slab was cut from the crystal at rev-vdW-DF2's lattice (a = 2.881 Å), and is 8.6 Å thick, with its lowest 57% of atoms held and Al outermost. In rev-vdW-DF2 its surface energy is 26% above that of the lowest face that was tried, (110), at chemical potentials midway between those of the film's equilibria with its two neighbouring solids.", "dft": "Plane-wave PAW DFT in our DFT code. Each adsorbed fragment and each step was calculated alone on a slab about 11 to 14 Å wide. Learned potentials proposed poses and paths, and rev-vdW-DF2 gave the structures and the adsorbates' harmonic vibrations. r²SCAN+rVV10, optB88-vdW and RPBE are single points on those. optB88-vdW is close kin to rev-vdW-DF2, so their agreement shows little. RPBE has no dispersion, and can leave a molecule unbound on those structures, which acts as a false barrier to its landing, so its kinetics means little for bulky precursors.", "network": "The steps were listed by rule: the loss of each ligand, the scissions of small fragments, chosen transfers of H and of ligands, and the ways to volatile products. A step outside that list may be faster. A metal complex or silane that any of our cycles doses is taken only in the pose in which it lands, even where a step makes it on the face. Some have a form that is lower by 0.2 to about 2 eV, so such a step can be far too slow. A larger ligand breaks down only by the one or two routes that a rough search with the learned potential PET-MAD found easiest, and takes H in one order. That choice matters: for one Ru precursor, adding other cycles' carbon fragments cut the growth 7 to 600 times, and the precursor's own deposition thousands of times. The co-reactant by itself runs on all this cycle's steps, which depend on the precursor's ligands, so its own deposit, and whether growth counts as self-limited, can differ greatly between cycles on one face.", "rates": "Harmonic transition-state theory, on the adsorbates' own modes less a saddle's lowest, with those under 50 cm⁻¹ raised to that, and ideal gases with their full entropy. There's no tunnelling, and equivalent paths count once. Diffusion and a molecule's landing in its adsorbed state are assumed to have no barrier. An atom joins or leaves a solid, with no barrier, as a bare adatom. On a flat face a lone one usually lies well above the solid, so the last ligand may leave more easily at a real step or island. A metal atom can also do so with one of the face's O, as at a kink, and in a further run with one halogen. Either can give etching, which may or may not be real. Where DFT's layers of a compound film's own elements, or of Al or Zn, gather into islands, atoms also pass straight between those and the solids, which can speed etching as well as growth, though a step's values are a lone adatom's. Other atoms first have to leave theirs.", "simulation": "Our own mean-field rate equations, with 15 sites a nm² and nothing fitted to measurements, ran from the clean face for up to 100 cycles. Residues can go on building up for thousands, so even a growth that isn't marked as still changing may later fall, or stop. By-products never return, one with a metal, Si or B but no C or H leaves no faster than its vapour pressure in that functional allows (where it isn't also a reactant, and the calculated solids and 100 Pa of O2 can make it up; RPBE's is often many powers of ten above the others', and can give false etching), and the face keeps its structure. In a cycle, residues stay on top and block the face, and a solid that their chemical potentials favour is only noted. The precursor was also run by itself, on the steps that all its cycles on this face share, and once more with its metal's carbides, nitrides, oxides and phosphides free to grow and one atomic layer of the film within reach. Any carbon of its own can also become graphite, with no barrier, in a third such run, and in no other. In those three its own O, and its N except on a nitride, are crowded as its other fragments are. No other solid has a surface of its own, so the model can miss the growth of an oxide that ends a real window. The cycles ended sooner only where they repeated exactly, or were very slow to integrate. Any others are marked as still changing if their deposit varied by over 5% plus 0.005 atoms a nm² in the last 30, unless they swing. A swing's mean can depend on the time steps. The metal and each calculated compound of the film's two elements can grow, with no barrier to nucleation or to mixing, though a bare metal atom reaches a compound only through its pure solid, and one atomic layer of the earlier film can react in each cycle, or in the whole of a reactant's run by itself. Many windows rest on that depth. Bare foreign adatoms that are under 1e-20 a site name no solid, unless the face also holds islands of them, or bare carbon chains.", "crowding": "A fragment's binding weakens as in DFT's layers of it, or of one with the same two or more atoms other than H, and steeply beyond the densest, which a small cell can make too sharp for a large ligand. Any other, and NH3, is raised by the layer's spreading pressure times its van der Waals footprint, and if it's volatile by at most its binding. Any attraction in DFT's layers is left out, unless single atoms gather into islands. A gas with a calculated vapour pressure counts as volatile above 1e-4 Pa, a sharp switch that can itself start or stop the growth. Only this cycle's own layers lend their curves, so another cycle on this face may crowd the same fragment differently. A molecule that may lie on top of the layer takes almost no room, so one that evaporates slowly can pile up past a layer. A metal complex's saddle is raised as its reactants are, and any other by the mean of its two sides. There are no hydrogen bonds between unlike species, so NH3 and H2O are hindered too much. In 5678 of our rev-vdW-DF2 calculations of a fragment or a saddle in a layer of another, made after this rule was chosen, the mean rise was 0.52 eV, and 0.80 eV by this rule, whose mean error was 0.50 eV (77% of the rises' mean size). 40% of those layers were of O, CO, Cl or F, and 75% on pure metals. A full layer can jam, since a step's products need their whole size in it, which can give a false lack of growth. Growth can be very sensitive to those sizes: making one residue 7% smaller cut one cycle's a hundredfold, and giving fragments that differ only in H their own sizes, in place of one, moved some onsets by over 200 K, in several functionals alike. The model also assumes that H crowds only H, that bare metal atoms crowd only each other, that a co-reactant's own O, N, halogen, Si, B, Al or Zn species crowd only each other (but for O beside a halide or oxide precursor), and that all the rest crowd each other. In DFT's layers those groups do crowd each other. The assumption stands in for a real layer's defects and for reactions on top of it, so the groups' amounts can add up to more than a real face holds. One further run has a single group. Where a layer was calculated in two cells, and its lone fragment binds more strongly in the wider one than in the narrower, that gain is left out, as is any smaller repulsion."}, "checks_against_measurements": ["This model missed our pass mark against published processes (70% of each outcome right, and temperatures within 50 K, better than guessing their median and 75% in order). So did an earlier version, whose cases guided its changes. It ran at its own doses, on flat faces, and is fitted to no case, but wasn't built blind to any. Growth counted, self-limited or not, at any temperature that the paper tried, unless one foreign solid stayed favoured. The figures are rev-vdW-DF2's. Its new cases are too few for a pass. Of 6 processes that grew the metal, it grew it in 3, but all of those are just old cases with one more dose. In 6 that grew an oxide or a nitride, it grew no metal, but nothing else either. For 7 precursors, its temperatures of decomposition were a mean 219 K from the published ones (42% of the absolute temperature; +162 K with its sign), or 120 K (23%; +40 K) if their carbon can become graphite, against 85 K for guessing their median. Many of the published ones are only upper bounds, and one is disputed. On the old cases, which are no test of the changes, it grew the metal in 19 of the 24 that did (RPBE in 4, and rev-vdW-DF2 in 2 if every adsorbate crowds every other), and wrongly in 3 of the 11 that didn't. It was off by 78 K (16%; +58 K) in 18 lowest reported temperatures of growth, against 47 K for guessing, and by 267 K (50%; +255 K) in 8 of decomposition, or 126 K (24%; +37 K) with graphite, against 86 K. Temperatures outside 50 to 650 °C count as those ends, and without graphite 9 of the 15 precursors didn't decompose below 650 °C. Most of the processes that grew the metal burn the ligands of Ru, Rh or Ir, and none confirms the model's growth from a chloride, or of a silicide or an aluminide.", "The model also missed our pass mark on published processes for Co, Cu, Ni, Pt, W and four nitrides, with no silicide or aluminide among them. They were listed beforehand, but the model was then changed after runs on closely related cycles, and a few weren't calculated. In rev-vdW-DF2 it grew the metal in 13 of 15 that did (7 if every adsorbate crowds every other, and 4 in RPBE), though two of those were only a Cu precursor's own decomposition. The count stayed at 13 until more of nitrogen's steps were added, which made it 14, but that came after these results had been seen, so the gain is no test. It grew the metal in just 2 of 12 more that had been set aside as poorer tests. It grew a conducting nitride in 2 of 10 that did, and only from 450 °C. Of 28 that gave an oxide, another nitride or nothing, it wrongly grew the conductor in 11 (4 with that crowding), and nothing in 14. With O₂ or O₃ as the only co-reactant, all 12 processes of Co, Cu, Ni and W really gave oxides, but it gave the metal in 7. It was off by a mean 122 K (23% of the absolute temperature; +89 K with its sign) in 11 lowest reported temperatures of growth, most of all on the nitrides, against 79 K for guessing their median. In 11 temperatures of decomposition, many only bounds and none on Cu or Ni, it was off by 264 K (51%; +264 K), or 135 K (26%; +84 K) with graphite, against 66 K. Those figures count as 650 °C the 2 that didn't grow below that, and the 7 that didn't decompose (1 with graphite).", "Against the tabulated enthalpies of 26 whole reactions of 12 precursors (halides, carbonyls and RuO₄), for each molecule of precursor, the mean absolute error was 1.57 eV (47% of the mean size) in rev-vdW-DF2, 1.59 (47%) in r²SCAN+rVV10, 1.94 (57%) in optB88-vdW and 1.76 (52%) in RPBE. Every one was too far uphill in every method, so the methods' spread doesn't show this error. VASP repeated three of them in all but RPBE, and was a further 0.05 to 0.36 eV uphill (2% to 13% of the error). In rev-vdW-DF2, 93 differences between them of over 0.3 eV (5.1 on average) were 15% off, and 95% had the right sign. So rev-vdW-DF2 missed our pass mark (0.5 eV and 15%). For 3 that burn two precursors' ligands, the mean absolute error was 5.53 eV (8.9% of the mean size) in rev-vdW-DF2, 4.46 (7.1%) in r²SCAN+rVV10, 5.67 (9.1%) in optB88-vdW and 4.88 (7.8%) in RPBE. So rev-vdW-DF2 missed our pass mark (the same).", "Against 15 barriers of small molecules on Ru, Rh, Ir and NiAl, derived from measurements (three are those of functionals that match molecular beams, one of them RPBE), the mean absolute error was 0.41 eV (46% of the mean size) in rev-vdW-DF2, 0.50 (55%) in r²SCAN+rVV10, 0.35 (39%) in optB88-vdW and 0.16 (18%) in RPBE. On average rev-vdW-DF2 put the 7 from the gas 0.56 eV (77%) too low, the 5 splittings on the surface 0.29 eV (31%) too low and the 3 recombinations 0.28 eV (22%) too high. In rev-vdW-DF2, 29 differences between them of over 0.2 eV (0.87 on average) were 58% off, and 86% had the right sign. So rev-vdW-DF2 missed our pass mark (0.2 eV and 25%, with differences under 50% off and 85% right in sign). RPBE met it. Trends between faces are barely tested. No measured case had a halogen, a precursor or a large ligand, or was on Mo or a silicide.", "Against 9 binding energies of H, O and small molecules on Ru, Rh and Ir, derived from measurements, the mean absolute error was 0.33 eV (29% of the mean size) in rev-vdW-DF2, 0.49 (43%) in r²SCAN+rVV10, 0.33 (29%) in optB88-vdW and 0.29 (25%) in RPBE. In rev-vdW-DF2, all of them were too strong. RPBE's error is mostly that of NH₃ and two alkanes, which it binds too weakly or not at all. In rev-vdW-DF2, 7 differences between them of over 0.2 eV (0.61 on average) were 25% off, and 100% had the right sign. So rev-vdW-DF2 missed our pass mark (0.2 eV and 25%, with differences under 50% off and 85% right in sign). Trends between faces are barely tested. No measured case had a halogen, a precursor or a large ligand, or was on Mo or a compound."], "this_network": {"fragments": 80, "steps": {"with a saddle": 107, "with an estimated top": 3}, "layers": 15}, "how_steps_are_given": "Each functional's list is the reaction energy and the barrier (electronic, in eV), and log10 of the rate constant per second at 200, 300 and 400 °C. All are for the bare face, and count from reactants that lie apart, so crowding changes them. A rate is the constant times each reactant's coverage, and a landing's is for one site at its dose's pressure. The bonds and the prefactor are rev-vdW-DF2's, and the prefactor goes with the electronic barrier at 300 °C. The lists of fastest steps rank only scissions, chosen transfers and desorption, and not additions or most other reverse steps, which may be faster.", "cycle": {"simulation": "rev-vdW-DF2's at 400 °C", "outcome": "the cycles deposit an excess of the co-reactant's metal, with solid C favoured; the co-reactant by itself, from the clean face, goes on depositing its own metal", "route": "A closed route for one unit of film, which doesn't run at any useful rate. It's pieced together from the commonest steps in any of that simulation's cycles, with a preference for taking up a co-reactant and for ordinary by-products.", "net": {"reaction": "Ni(iPr-dad)2(g) + Al(CH3)3(g) → NiAl(s) + 4 CH3CH(CH3)NCH2(g) + 2/3 CH3CCH(g) + 1/2 C2H4(g) + 1/6 H2(g)", "electronic energy, and free energy at 200, 300 and 400 °C with each gas at 1 bar, in eV": {"rev-vdW-DF2": [2.01, -0.84, -1.39, -1.93], "r²SCAN+rVV10": [2.29, -0.56, -1.11, -1.65], "optB88-vdW": [2.26, -0.59, -1.14, -1.68], "RPBE": [0.63, -2.23, -2.78, -3.32]}, "agreement": "The functionals agree on the sign at 300 °C, where they differ by up to 1.67 eV, or 104% of its mean size.", "by_other_methods": {"about": "Enthalpy at 298 K, partly from measurement. The gases and the solid's free atoms are in each method, in Gaussians, with rev-vdW-DF2's vibrations. The atoms condense by their elements' measured enthalpies of sublimation (CRC Handbook, 2000), and a compound forms from its elements in rev-vdW-DF2. It has no spin–orbit coupling, whose lowering of a heavy atom would put deposition further downhill. No rate or simulation uses it. Against the tabulated enthalpies of 12 reductions of gaseous halides and oxides by H₂, the mean absolute error was 0.46 eV (20% of the mean size) in ωB97M-V, 0.55 (23%) in ωB97M(2) and 0.35 (15%) in CCSD(T). So ωB97M-V missed our pass mark (0.5 eV and 15%). On the 26 reactions by which the slabs' methods were checked, the mean absolute error was 0.72 eV (21% of the mean size) in ωB97M-V, 0.85 (25%) in ωB97M(2) and 0.32 (9.4%) in CCSD(T). On the 3 that burn ligands, the mean absolute error was 1.68 eV (2.7% of the mean size) in ωB97M-V, 1.68 (2.7%) in ωB97M(2) and 0.32 (2.1%) in CCSD(T) (on the 1 that gave a value). No scored case had Rh or Ir. The double hybrid ωB97M(2) can break down on Ni and Co complexes: it gives 4.0 eV for Ni(CO)4 → Ni + 4 CO, over twice CCSD(T)'s 1.9. No scored case had Co.", "enthalpy_at_25_°C_eV": {"ωB97M-V": 1.3, "ωB97M(2)": 1.7}}}, "doses": [{"dose": "Ni(iPr-dad)2", "sum": "Ni(iPr-dad)2(g) + 4/3 Al(CH3)* → NiAl(s) + 1/3 Al* + 4 CH3CH(CH3)NCH2(g) + 4/3 C*", "steps": [{"step": "Ni(iPr-dad)2(g) → Ni(iPr-dad)2*", "rev-vdW-DF2": [-2.64, 0.0, 3.6, 3.6, 3.6], "r²SCAN+rVV10": [-3.55, 0.0, 3.6, 3.6, 3.6], "optB88-vdW": [-2.91, 0.0, 3.6, 3.6, 3.6], "RPBE": [0.0, 0.0, -3.8, -3.8, -3.7]}, {"step": "Ni(iPr-dad)2* → Ni(iPr-dad)* + iPr-dad*", "note": "Its top isn't a converged saddle, but is held where a learned potential's was. In DFT further bonds parted beyond its top.", "rev-vdW-DF2": [-4.69, 0.09, 11.7, 11.9, 12.0], "r²SCAN+rVV10": [-4.19, 0.21, 10.5, 10.8, 11.1], "optB88-vdW": [-4.62, 0.11, 11.5, 11.7, 11.9], "RPBE": [-4.47, 0.17, 10.9, 11.2, 11.4], "log10_prefactor": 12.7}, {"step": "Ni(iPr-dad)* → Ni* + iPr-dad*", "rev-vdW-DF2": [-0.37, 5.1, 6.3, 7.3], "r²SCAN+rVV10": [-0.23, 0.88, 3.8, 5.3, 6.4], "optB88-vdW": [-0.47, 0.71, 5.7, 6.9, 7.7], "RPBE": [-0.38, 0.84, 4.3, 5.7, 6.7], "bonds_at_the_saddle": "Ni–C 2.92 Å", "log10_prefactor": 13.1}, {"step": "iPr-dad* → 2 CH3CH(CH3)NCH*", "times": "2", "rev-vdW-DF2": [-0.91, 0.81, 4.9, 6.4, 7.4], "r²SCAN+rVV10": [-0.91, 0.87, 4.2, 5.8, 7.0], "optB88-vdW": [-0.98, 0.78, 5.2, 6.6, 7.6], "RPBE": [-1.03, 0.72, 5.9, 7.2, 8.1], "bonds_at_the_saddle": "C–C 2.03 Å", "log10_prefactor": 13.5}, {"step": "Al(CH3)* → Al* + CH3*", "times": "4/3", "note": "Its top isn't a converged saddle, but is held where a learned potential's was.", "rev-vdW-DF2": [-0.22, 0.78, 3.4, 4.8, 5.8], "r²SCAN+rVV10": [-0.27, 0.82, 3.0, 4.5, 5.5], "optB88-vdW": [-0.23, 0.81, 3.1, 4.6, 5.6], "RPBE": [0.01, 1.11, 0.0, 2.0, 3.4], "log10_prefactor": 11.7}, {"step": "CH3* → CH2* + H*", "times": "4/3", "rev-vdW-DF2": [-0.2, 1.3, -0.3, 1.8, 3.4], "r²SCAN+rVV10": [-0.18, 1.35, -0.9, 1.4, 2.9], "optB88-vdW": [-0.26, 1.34, -0.7, 1.5, 3.0], "RPBE": [-0.08, 1.41, -1.5, 0.8, 2.5], "bonds_at_the_saddle": "C–H 1.59 Å", "log10_prefactor": 13.2}, {"step": "CH2* → CH* + H*", "times": "4/3", "rev-vdW-DF2": [0.05, 1.64, -2.3, 0.5, 2.5], "r²SCAN+rVV10": [0.01, 1.76, -3.5, -0.5, 1.6], "optB88-vdW": [0.02, 1.67, -2.6, 0.3, 2.3], "RPBE": [0.07, 1.71, -3.0, -0.1, 2.0], "bonds_at_the_saddle": "C–H 1.61 Å", "log10_prefactor": 15.0}, {"step": "CH* → C* + H*", "times": "4/3", "rev-vdW-DF2": [-0.13, 1.45, -1.0, 1.5, 3.3], "r²SCAN+rVV10": [-0.22, 1.47, -1.2, 1.3, 3.1], "optB88-vdW": [-0.16, 1.49, -1.5, 1.1, 2.9], "RPBE": [0.04, 1.63, -3.0, -0.1, 1.9], "bonds_at_the_saddle": "C–H 1.73 Å", "log10_prefactor": 14.2}, {"step": "CH3CH(CH3)NCH* + H* → CH3CH(CH3)NCH2*", "times": "4", "rev-vdW-DF2": [0.33, 0.98, 2.8, 4.6, 5.9], "r²SCAN+rVV10": [0.31, 1.0, 2.6, 4.4, 5.7], "optB88-vdW": [0.39, 1.05, 2.1, 4.0, 5.4], "RPBE": [0.26, 0.89, 3.8, 5.4, 6.6], "bonds_at_the_saddle": "C–H 1.55 Å", "log10_prefactor": 13.2}, {"step": "CH3CH(CH3)NCH2* → CH3CH(CH3)NCH2(g)", "times": "4", "rev-vdW-DF2": [2.76, 2.76, -10.6, -5.6, -2.1], "r²SCAN+rVV10": [2.96, 2.96, -12.8, -7.4, -3.7], "optB88-vdW": [2.85, 2.85, -11.6, -6.4, -2.8], "RPBE": [1.66, 1.66, 1.1, 4.0, 6.1], "log10_prefactor": 18.6}, {"step": "Ni* → Ni(s)", "reaction_energy_eV": {"rev-vdW-DF2": 0.21, "r²SCAN+rVV10": -0.05, "optB88-vdW": 0.28, "RPBE": 0.38}}, {"step": "Ni(s) + Al* → NiAl(s)", "reaction_energy_eV": {"rev-vdW-DF2": -0.79, "r²SCAN+rVV10": -0.84, "optB88-vdW": -0.71, "RPBE": -0.78}}]}, {"dose": "Al(CH3)3", "sum": "Al(CH3)3(g) + 1/3 Al* + 4/3 C* → 4/3 Al(CH3)* + 2/3 CH3CCH(g) + 1/2 C2H4(g) + 1/6 H2(g)", "steps": [{"step": "Al(CH3)3(g) → Al(CH3)3*", "rev-vdW-DF2": [-1.49, 0.0, 5.0, 4.9, 4.9], "r²SCAN+rVV10": [-1.74, 0.0, 5.0, 4.9, 4.9], "optB88-vdW": [-1.47, 0.0, 5.0, 4.9, 4.9], "RPBE": [-0.5, 0.0, 3.9, 3.2, 2.8]}, {"step": "Al(CH3)3* → Al(CH3)2* + CH3*, with no saddle by assumption", "note": "Many starts of Al(CH3)3* fell apart as they relaxed on the learned potential PET-MAD, so the simulation lets it split and rejoin with no saddle, beside any path that has one. DFT didn't test that.", "reaction_energy_eV": {"rev-vdW-DF2": -0.74, "r²SCAN+rVV10": -0.69, "RPBE": -0.96}}, {"step": "Al(CH3)2* → Al(CH3)* + CH3*", "rev-vdW-DF2": [-0.82, 0.06, 11.9, 12.0, 12.1], "r²SCAN+rVV10": [-0.79, 0.16, 10.8, 11.1, 11.3], "optB88-vdW": [-0.89, 0.01, 12.4, 12.4, 12.4], "RPBE": [-0.97, 0.07, 11.7, 11.9, 12.0], "bonds_at_the_saddle": "Al–C 2.98 Å", "log10_prefactor": 12.5}, {"step": "Al* + CH3* → Al(CH3)*", "times": "1/3", "note": "Its top isn't a converged saddle, but is held where a learned potential's was.", "rev-vdW-DF2": [0.22, 1.01, 1.5, 3.3, 4.6], "r²SCAN+rVV10": [0.27, 1.09, 0.6, 2.6, 4.0], "optB88-vdW": [0.23, 1.04, 1.2, 3.0, 4.4], "RPBE": [-0.01, 1.1, 0.5, 2.5, 3.9], "log10_prefactor": 12.2}, {"step": "CH3* → CH2* + H*", "times": "5/3", "values": "as above"}, {"step": "2 CH2* → C2H4*", "times": "1/2", "rev-vdW-DF2": [0.4, 2.02, -8.0, -4.2, -1.6], "r²SCAN+rVV10": [0.43, 2.08, -8.7, -4.8, -2.1], "optB88-vdW": [0.49, 2.08, -8.6, -4.8, -2.1], "RPBE": [0.38, 2.07, -8.6, -4.7, -2.0], "bonds_at_the_saddle": "C–C 2.31 Å", "log10_prefactor": 13.5}, {"step": "C2H4* → C2H4(g)", "times": "1/2", "rev-vdW-DF2": [1.8, 1.8, -2.3, 0.9, 3.2], "r²SCAN+rVV10": [1.92, 1.92, -3.7, -0.2, 2.2], "optB88-vdW": [1.85, 1.85, -2.9, 0.5, 2.8], "RPBE": [1.25, 1.25, 3.5, 5.8, 7.3], "log10_prefactor": 16.7}, {"step": "C* + H* → CH*", "times": "2/3", "rev-vdW-DF2": [0.13, 1.58, -3.3, -0.4, 1.6], "r²SCAN+rVV10": [0.22, 1.69, -4.5, -1.4, 0.8], "optB88-vdW": [0.16, 1.65, -4.1, -1.1, 1.1], "RPBE": [-0.04, 1.6, -3.5, -0.6, 1.5], "bonds_at_the_saddle": "C–H 1.73 Å", "log10_prefactor": 13.5}, {"step": "CH* + C* → CHC*", "times": "2/3", "rev-vdW-DF2": [0.74, 2.26, -11.0, -6.8, -3.9], "r²SCAN+rVV10": [0.91, 2.46, -13.3, -8.7, -5.5], "optB88-vdW": [0.81, 2.29, -11.3, -7.1, -4.1], "RPBE": [0.83, 2.32, -11.7, -7.4, -4.4], "bonds_at_the_saddle": "C–C 2.28 Å", "log10_prefactor": 13.0}, {"step": "CHC* + CH2* → CH2CCH*", "times": "2/3", "rev-vdW-DF2": [-0.27, 1.63, -4.4, -1.4, 0.8], "r²SCAN+rVV10": [-0.31, 1.73, -5.5, -2.3, 0.0], "optB88-vdW": [-0.2, 1.65, -4.7, -1.6, 0.5], "RPBE": [-0.33, 1.6, -4.2, -1.2, 0.9], "bonds_at_the_saddle": "C–C 2.05 Å", "log10_prefactor": 12.9}, {"step": "CH2CCH* + H* → CH3CCH*", "times": "2/3", "rev-vdW-DF2": [0.24, 1.37, -1.4, 1.1, 2.9], "r²SCAN+rVV10": [0.4, 1.47, -2.5, 0.2, 2.1], "optB88-vdW": [0.27, 1.44, -2.2, 0.5, 2.3], "RPBE": [0.11, 1.38, -1.6, 1.0, 2.8], "bonds_at_the_saddle": "C–H 1.56 Å", "log10_prefactor": 13.1}, {"step": "CH3CCH* → CH3CCH(g)", "times": "2/3", "rev-vdW-DF2": [2.89, 2.89, -12.7, -7.4, -3.8], "r²SCAN+rVV10": [2.96, 2.96, -13.5, -8.1, -4.3], "optB88-vdW": [2.94, 2.94, -13.3, -7.9, -4.2], "RPBE": [2.15, 2.15, -4.9, -0.9, 1.8], "log10_prefactor": 17.9}, {"step": "2 H* → H2*", "times": "1/6", "rev-vdW-DF2": [1.0, 1.2, 0.7, 2.9, 4.5], "r²SCAN+rVV10": [1.13, 1.35, -0.9, 1.6, 3.4], "optB88-vdW": [1.07, 1.28, -0.2, 2.2, 3.9], "RPBE": [0.84, 1.16, 1.1, 3.3, 4.8], "bonds_at_the_saddle": "H–H 0.83 Å", "log10_prefactor": 13.5}, {"step": "H2* → H2(g)", "times": "1/6", "rev-vdW-DF2": [0.04, 0.04, 11.3, 11.2, 11.1], "r²SCAN+rVV10": [0.03, 0.03, 11.4, 11.3, 11.2], "optB88-vdW": [0.05, 0.05, 11.2, 11.1, 11.0], "RPBE": [0.0, 0.0, 11.7, 11.5, 11.4], "log10_prefactor": 11.5}]}]}, "competing_reactions": {"fastest_steps_of_each_reactant_and_ligand": {"Ni(iPr-dad)2*": [{"step": "Ni(iPr-dad)2* → Ni(iPr-dad)* + iPr-dad*", "values": "as above"}, {"step": "Ni(iPr-dad)2* → Ni(CH3CH(CH2)NCHCHNCH(CH3)CH3)(iPr-dad)* + H*", "rev-vdW-DF2": [-4.15, 1.15, 2.2, 4.1, 5.4], "r²SCAN+rVV10": [-3.77, 1.23, 1.4, 3.4, 4.8], "optB88-vdW": [-4.16, 1.21, 1.6, 3.5, 4.9], "RPBE": [-3.34, 1.19, 1.9, 3.8, 5.1], "bonds_at_the_saddle": "C–H 1.55 Å", "log10_prefactor": 14.2}, {"step": "Ni(iPr-dad)2* → Ni(iPr-dad)2(g)", "rev-vdW-DF2": [2.64, 2.64, -7.8, -2.8, 0.6], "r²SCAN+rVV10": [3.55, 3.55, -17.4, -10.8, -6.2], "optB88-vdW": [2.91, 2.91, -10.6, -5.2, -1.4], "RPBE": [0.0, 0.0, 13.0, 13.1, 13.1], "log10_prefactor": 20.4}], "Al(CH3)3*": [{"step": "Al(CH3)3* → Al(CH3)2* + CH3*", "rev-vdW-DF2": [-0.74, 0.01, 12.4, 12.4, 12.4], "r²SCAN+rVV10": [-0.69, 0.13, 11.2, 11.4, 11.6], "optB88-vdW": [0.0, 12.7, 12.6, 12.6], "RPBE": [-0.96, 0.0, 13.0, 12.9, 12.9], "bonds_at_the_saddle": "Al–C 3.02 Å", "log10_prefactor": 12.5}, {"step": "Al(CH3)3* → Al(CH3)3(g)", "rev-vdW-DF2": [1.49, 1.49, 3.5, 6.1, 7.9], "r²SCAN+rVV10": [1.74, 1.74, 0.9, 3.9, 6.0], "optB88-vdW": [1.47, 1.47, 3.7, 6.2, 8.0], "RPBE": [0.5, 0.5, 13.0, 13.1, 13.1], "log10_prefactor": 19.2}], "iPr-dad*": [{"step": "iPr-dad* → CH3CH(CH3)NCHCH* + CH3CH(CH3)N*", "rev-vdW-DF2": [-0.74, 0.64, 7.0, 8.1, 8.9], "r²SCAN+rVV10": [-0.75, 0.64, 7.0, 8.1, 8.9], "optB88-vdW": [-0.82, 0.59, 7.5, 8.6, 9.3], "RPBE": [-1.13, 0.62, 7.2, 8.3, 9.1], "log10_prefactor": 13.8}, {"step": "iPr-dad* → 2 CH3CH(CH3)NCH*", "values": "as above"}, {"step": "iPr-dad* → CH3CH(CH2)NCHCHNCH(CH3)CH3* + H*", "rev-vdW-DF2": [-0.58, 1.31, -0.2, 2.1, 3.7], "r²SCAN+rVV10": [-0.69, 1.3, -0.1, 2.1, 3.7], "optB88-vdW": [-0.6, 1.41, -1.2, 1.2, 3.0], "RPBE": [-0.53, 1.35, -0.6, 1.7, 3.4], "log10_prefactor": 13.6}, {"step": "iPr-dad* → iPr-dad(g)", "rev-vdW-DF2": [4.16, 4.16, -24.2, -16.5, -11.1], "r²SCAN+rVV10": [4.47, 4.47, -27.5, -19.2, -13.4], "optB88-vdW": [4.34, 4.34, -26.1, -18.0, -12.4], "RPBE": [2.08, 2.08, -2.1, 1.8, 4.4], "log10_prefactor": 20.1}], "CH3*": [{"step": "CH3* → CH2* + H*", "values": "as above"}, {"step": "CH3* → CH3(g)", "rev-vdW-DF2": [2.71, 2.71, -12.1, -7.3, -4.0], "r²SCAN+rVV10": [2.61, 2.61, -11.1, -6.5, -3.3], "optB88-vdW": [2.72, 2.72, -12.2, -7.4, -4.1], "RPBE": [2.31, 2.31, -7.9, -3.9, -1.0], "log10_prefactor": 16.5}]}, "the_precursor_alone": {"about": "One dose and purge of the precursor on the clean face at 400 °C, in rev-vdW-DF2's simulation.", "gases_given_off_less_taken_up_per_nm2": {"H2(g)": 5.4, "Ni(iPr-dad)2(g)": -0.8, "CH3CCH(g)": 0.08, "CH3CH(CH3)NCH2(g)": 0.062, "C2H2(g)": 0.014, "CH3CH2CH3(g)": 0.0057}, "left_on_each_nm2": {"CH2C(CH2)N*": 1.6, "CHCHN*": 1.5, "CH2CCH*": 1.5, "Ni*": 1.1, "Al*": 0.27, "C*": 0.054}, "one_of_its_routes": "Ni(iPr-dad)2(g) → Ni* + 2 CH2C(CH2)N* + 2 CH2CCH* + 2 CHCHN* + 7 H2(g)", "steps": [{"step": "Ni(iPr-dad)2(g) → Ni(iPr-dad)2*", "values": "as above"}, {"step": "Ni(iPr-dad)2* → Ni(iPr-dad)* + iPr-dad*", "values": "as above"}, {"step": "Ni(iPr-dad)* → Ni* + iPr-dad*", "values": "as above"}, {"step": "iPr-dad* → CH3CH(CH3)NCHCH* + CH3CH(CH3)N*", "times": "2", "values": "as above"}, {"step": "CH3CH(CH3)NCHCH* → CH3C(CH3)NCHCH* + H*", "times": "2", "rev-vdW-DF2": [0.27, 0.87, 4.9, 6.2, 7.1], "r²SCAN+rVV10": [0.31, 0.97, 3.8, 5.3, 6.3], "optB88-vdW": [0.24, 0.88, 4.8, 6.1, 7.0], "RPBE": [0.33, 1.11, 2.4, 4.1, 5.3], "bonds_at_the_saddle": "C–H 1.54 Å", "log10_prefactor": 13.8}, {"step": "CH3C(CH3)NCHCH* → CH3CCH3* + CHCHN*", "times": "2", "rev-vdW-DF2": [-0.75, 0.82, 5.3, 6.6, 7.6], "r²SCAN+rVV10": [-0.83, 0.84, 5.1, 6.5, 7.5], "optB88-vdW": [-0.85, 0.75, 6.1, 7.3, 8.2], "RPBE": [-0.65, 1.02, 3.1, 4.9, 6.1], "bonds_at_the_saddle": "N–C 2.25 Å", "log10_prefactor": 13.9}, {"step": "CH3CH(CH3)N* → CH3C(CH3)N* + H*", "times": "2", "rev-vdW-DF2": [-0.41, 0.17, 12.0, 12.1, 12.2], "r²SCAN+rVV10": [-0.47, 0.13, 12.5, 12.5, 12.5], "optB88-vdW": [-0.42, 0.2, 11.7, 11.9, 12.0], "RPBE": [-0.45, 0.31, 10.5, 10.9, 11.2], "bonds_at_the_saddle": "C–H 1.54 Å", "log10_prefactor": 13.6}, {"step": "CH3C(CH3)N* → CH3C(CH2)N* + H*", "times": "2", "rev-vdW-DF2": [-0.44, 0.91, 3.7, 5.1, 6.1], "r²SCAN+rVV10": [-0.51, 1.0, 2.8, 4.3, 5.4], "optB88-vdW": [-0.49, 0.89, 3.9, 5.2, 6.2], "RPBE": [-0.14, 1.12, 1.5, 3.2, 4.5], "bonds_at_the_saddle": "C–H 1.70 Å", "log10_prefactor": 13.1}, {"step": "CH3C(CH2)N* → CH2C(CH2)N* + H*", "times": "2", "rev-vdW-DF2": [-0.96, 0.88, 4.8, 6.1, 7.1], "r²SCAN+rVV10": [-1.03, 1.01, 3.4, 5.0, 6.1], "optB88-vdW": [-1.01, 0.84, 5.1, 6.4, 7.4], "RPBE": [-0.79, 0.97, 3.8, 5.3, 6.4], "bonds_at_the_saddle": "C–H 1.81 Å", "log10_prefactor": 13.9}, {"step": "CH3CCH3* → CH3CCH2* + H*", "times": "2", "rev-vdW-DF2": [-0.29, 0.96, 4.4, 5.9, 7.0], "r²SCAN+rVV10": [-0.38, 0.97, 4.2, 5.8, 6.9], "optB88-vdW": [-0.32, 0.96, 4.4, 5.9, 7.0], "RPBE": [-0.19, 1.07, 3.2, 5.0, 6.2], "bonds_at_the_saddle": "C–H 1.77 Å", "log10_prefactor": 14.4}, {"step": "CH3CCH2* → CH3CCH* + H*", "times": "2", "rev-vdW-DF2": [-0.35, 0.51, 8.5, 9.3, 9.8], "r²SCAN+rVV10": [-0.25, 0.56, 8.0, 8.9, 9.5], "optB88-vdW": [-0.43, 0.48, 8.8, 9.5, 10.0], "RPBE": [-0.31, 0.57, 7.9, 8.8, 9.4], "bonds_at_the_saddle": "C–H 1.76 Å", "log10_prefactor": 13.8}, {"step": "CH3CCH* → CH2CCH* + H*", "times": "2", "rev-vdW-DF2": [-0.24, 1.13, 2.1, 4.0, 5.3], "r²SCAN+rVV10": [-0.4, 1.07, 2.7, 4.5, 5.7], "optB88-vdW": [-0.27, 1.18, 1.6, 3.6, 4.9], "RPBE": [-0.11, 1.27, 0.6, 2.7, 4.2], "bonds_at_the_saddle": "C–H 1.56 Å", "log10_prefactor": 13.9}, {"step": "2 H* → H2*", "times": "7", "values": "as above"}, {"step": "H2* → H2(g)", "times": "7", "values": "as above"}]}, "by_thermodynamics": {"about": "Each reactant's most favourable overall reaction by itself or with the film, whatever its rate, among the calculated solids and this network's gases, by rev-vdW-DF2's free energy at 300 °C.", "Ni(iPr-dad)2": {"reaction": "23/2 NiAl(s) + Ni(iPr-dad)2(g) → 5/2 Ni5Al3(s) + 4 AlN(s) + 8 C(s) + 8 CH4(g)", "electronic energy, and free energy at 200, 300 and 400 °C with each gas at 1 bar, in eV": {"rev-vdW-DF2": [-13.18, -17.74, -18.55, -19.34], "r²SCAN+rVV10": [-13.68, -18.25, -19.06, -19.84], "optB88-vdW": [-14.22, -18.79, -19.6, -20.38], "RPBE": [-11.98, -16.54, -17.35, -18.14]}, "agreement": "The functionals agree on the sign at 300 °C, where they differ by up to 2.25 eV, or 12% of its mean size."}, "Al(CH3)3": {"reaction": "2 NiAl(s) + Al(CH3)3(g) → Ni2Al3(s) + 3/4 C(s) + 9/4 CH4(g)", "electronic energy, and free energy at 200, 300 and 400 °C with each gas at 1 bar, in eV": {"rev-vdW-DF2": [-1.76, -2.04, -2.1, -2.16], "r²SCAN+rVV10": [-1.78, -2.06, -2.12, -2.18], "optB88-vdW": [-1.71, -1.98, -2.04, -2.1], "RPBE": [-1.58, -1.86, -1.92, -1.98]}, "agreement": "The functionals agree on the sign at 300 °C, where they differ by up to 0.20 eV, or 10% of its mean size."}}, "decomposition_in_the_gas": {"method": "Single points in Gaussian bases in our DFT code, on PBE0-D3(BJ) structures, for the single steps that a search with the learned potential OrbMol-v2 found likeliest. Saddles have transition-state theory's rates, and bonds that break without one a ceiling, from rejoining at every collision. The rates are for 10 Pa of the vapour in 100 Pa of N2, and are forward ones alone, so less is lost where the products rejoin. Surfaces, chains and routes of several steps aren't counted, and can be far faster. Against 5 measured rates of silanes' and aluminium alkyls' eliminations at high pressure, the rates were off by a mean factor of 18.1 in ωB97M-V, 19.8 in PBE0-D3(BJ) and 86.0 in r²SCAN-D4. As free-energy barriers, in ωB97M-V, 8 differences between them of over 0.2 eV (0.68 on average) were 29% off, and 100% had the right sign. So ωB97M-V missed our pass mark (tenfold, with differences under 50% off and 85% right in sign). No transition metal's rate was checked, nor the slowing at low pressure. These rates aren't in the simulation.", "Ni(iPr-dad)2": {"fastest_at_400_°C": "Ni(iPr-dad)2 → Ni(iPr-dad) + iPr-dad", "doubts": ["Some of these results are doubtful; see the notes after them."], "log10 of a ceiling on the calculated channels' forward rate per second at 200, 300 and 400 °C": {"ωB97M-V": [-4.8, -0.2, 3.0], "PBE0-D3(BJ)": [-4.6, -0.4, 2.6], "r²SCAN-D4": [-3.1, 0.8, 3.5], "ωB97M(2)": [-3.0, 1.3, 4.3]}, "notes_on_the_results": {"doubts": ["The fastest channel, Ni(iPr-dad)2 → Ni(iPr-dad) + iPr-dad, needs a change of spin, so its real rate may be lower by many powers of ten."]}}, "Al(CH3)3": {"fastest_at_400_°C": "Al(CH3)3 → Al(CH3)2 + CH3", "log10 of a ceiling on the calculated channels' forward rate per second at 200, 300 and 400 °C": {"ωB97M-V": [-21.6, -14.8, -9.9], "PBE0-D3(BJ)": [-18.9, -12.6, -8.1], "r²SCAN-D4": [-17.6, -11.4, -7.1], "ωB97M(2)": [-21.1, -14.3, -9.6], "CCSD(T)": [-20.3, -13.7, -9.0]}}}}, "simulated_growth": {"about": "Simulated every 25 °C. Growth is the metal's atoms a nm² in the last cycle, and counts from 0.15. It's unlimited, as in chemical vapour deposition, if it's over 30 or if a dose of the precursor by itself still deposits over a quarter as much after 200 to 1,900 s of it, on the shared steps, which lack any traps or routes that this cycle's add. That deposit may then still be changing, by tenfold or more. What one reactant deposits otherwise is named at about that share, and etching is a net loss of the metal. Such rates assume an endless supply of gas. Self-limited growth needn't be saturated, since the cycle may clear the residues that stop a reactant by itself. A window is where growth is self-limited, the metal's share of the deposit is within 9 at.% of the film's, the precursor doesn't go on depositing with its residues, and no foreign solid is named. One is named only if it's favoured at the end of every dose (in unlimited growth, of the precursor's), among the elements and the incomplete set of compounds, nearly all binary, that were calculated. The face also has to hold over one atom a nm² of each of its foreign elements, even if only in whole ligands, so a solid may be favoured within a window too. Of several, the one that gains most for each of its atoms is named, though another may be more stable. All four functionals put every checked deposition from a halide, a carbonyl or RuO4 too far uphill, by about half of its enthalpy's mean size, so a lack of growth, or etching, may be false even where they agree.", "doubt": "The precursor's carbon has no sink in the model's main runs, so any that stays shuts the face, and limits the growth by assumption. A lack of deposition by the precursor alone, or a window's upper end, is therefore no sign that it's stable. In the other limit, if its carbon can also become graphite with no barrier, which may be too easy, the precursor alone still stops up to 650 °C in rev-vdW-DF2. Other residues, or fragments that don't reach bare C, can still shut the face, so that is no sign of stability either. In r²SCAN+rVV10 the equations couldn't be integrated at some temperatures up to 400 °C, which count as giving no growth.", "rev-vdW-DF2": {"outcomes": {"50 to 325 °C": "no growth of NiAl, with solid C favoured", "350 °C": "no growth of NiAl, with solid C favoured; the co-reactant by itself, from the clean face, goes on depositing its own metal", "375 to 400 °C": "the cycles deposit an excess of the co-reactant's metal, with solid C favoured; the co-reactant by itself, from the clean face, goes on depositing its own metal", "425 °C": "the equations couldn't be integrated", "450 °C": "the cycles deposit an excess of the co-reactant's metal, with solid C favoured; the co-reactant by itself, from the clean face, goes on depositing its own metal", "475 °C": "the equations couldn't be integrated", "500 to 650 °C": "the cycles deposit an excess of the co-reactant's metal, with solid C favoured; the co-reactant by itself, from the clean face, goes on depositing its own metal"}, "°C": [100, 150, 200, 250, 300, 350, 400], "Ni in a cycle": [0, 0, 0.01, 0, 0, 0, 0], "Al in a cycle": [0, 0, 0.01, 0.02, 0.037, 0.36, 3.6], "Ni from the precursor alone, with no sink for its carbon": [0, 0, 0, 0, 0, 0, 0], "Ni from the precursor alone, if its residues can form solids, and its carbon graphite, with no barrier": [0, 0, 0, 0, 0, 0, 0], "atoms from Al(CH3)3 alone, in one dose after a long exposure of the clean face": [0, 0, 0, 0.02, 0.023, 0.36, 3.6], "still_changing_in_the_last_cycle": "50, 200 and 275 to 325 °C", "C left in broken ligands by its first dose": [15, 12, 12, 12, 12, 12, 12], "at_350_°C_where_the_cycles_give_no_growth": {"left_on_each_nm2": {"Al*": 11, "Al(CH3)*": 5.9, "C*": 2.7, "CH2C(CH2)N*": 1.6}}}, "r²SCAN+rVV10": {"outcomes": {"50 to 250 °C": "no growth of NiAl, with solid C favoured", "275 to 300 °C": "no growth of NiAl, with solid C favoured; the co-reactant by itself, from the clean face, goes on depositing its own metal", "325 °C": "the cycles deposit an excess of the co-reactant's metal, with solid C favoured; the co-reactant by itself, from the clean face, goes on depositing its own metal", "350 °C": "the equations couldn't be integrated", "375 to 400 °C": "the cycles deposit an excess of the co-reactant's metal, with solid C favoured; the co-reactant by itself, from the clean face, goes on depositing its own metal", "425 °C": "the equations couldn't be integrated", "450 °C": "the cycles deposit an excess of the co-reactant's metal, with solid C favoured; the co-reactant by itself, from the clean face, goes on depositing its own metal", "475 to 500 °C": "the equations couldn't be integrated", "525 to 650 °C": "the cycles deposit an excess of the co-reactant's metal, with solid C favoured; the co-reactant by itself, from the clean face, goes on depositing its own metal"}, "°C": [100, 150, 200, 250, 300, 400], "Ni in a cycle": [0, 0, 0, 0, 0, 0], "Al in a cycle": [0, 0, 0.012, 0.042, 0.78, 56], "Ni from the precursor alone, with no sink for its carbon": [0, 0, 0, 0, 0, 0], "Ni from the precursor alone, if its residues can form solids, and its carbon graphite, with no barrier": [0, 0, 0, 0, 0, 0], "atoms from Al(CH3)3 alone, in one dose after a long exposure of the clean face": [0, 0, 0.013, 0.024, 0.78, 66], "still_changing_in_the_last_cycle": "200 °C", "C left in broken ligands by its first dose": [15, 13, 12, 12, 12, 12], "at_300_°C_where_the_cycles_give_no_growth": {"left_on_each_nm2": {"Al*": 9.1, "Al(CH3)*": 6.0, "C*": 2.0, "CH2C(CH2)N*": 1.8}}}, "optB88-vdW": {"outcomes": {"50 °C": "no growth of NiAl, with solid C favoured", "75 °C": "no growth of NiAl, with solid AlN favoured", "100 to 325 °C": "no growth of NiAl, with solid C favoured", "350 to 375 °C": "no growth of NiAl, with solid C favoured; the co-reactant by itself, from the clean face, goes on depositing its own metal", "400 to 425 °C": "the cycles deposit an excess of the co-reactant's metal, with solid C favoured; the co-reactant by itself, from the clean face, goes on depositing its own metal", "450 °C": "the equations couldn't be integrated", "475 to 650 °C": "the cycles deposit an excess of the co-reactant's metal, with solid C favoured; the co-reactant by itself, from the clean face, goes on depositing its own metal"}, "°C": [100, 150, 200, 250, 300, 350, 400], "Ni in a cycle": [0, 0, 0.0079, 0, 0, 0, 0], "Al in a cycle": [0, 0, 0.0081, 0.011, 0.029, 0.28, 2.8], "Ni from the precursor alone, with no sink for its carbon": [0, 0, 0, 0, 0, 0, 0], "Ni from the precursor alone, if its residues can form solids, and its carbon graphite, with no barrier": [0, 0, 0, 0, 0, 0, 0], "atoms from Al(CH3)3 alone, in one dose after a long exposure of the clean face": [0, 0, 0, 0.0066, 0.028, 0.28, 2.8], "still_changing_in_the_last_cycle": "225 to 250 and 300 to 325 °C", "C left in broken ligands by its first dose": [14, 12, 12, 12, 12, 12, 12], "at_375_°C_where_the_cycles_give_no_growth": {"left_on_each_nm2": {"Al*": 9.8, "Al(CH3)*": 5.9, "C*": 3.8, "CH2C(CH2)N*": 1.6}}}, "RPBE": {"outcomes": {"50 to 100 °C": "no growth of NiAl", "125 to 275 °C": "no growth of NiAl, with solid C favoured", "300 to 325 °C": "no growth of NiAl, with solid C favoured; the co-reactant by itself, from the clean face, goes on depositing its own metal", "350 to 400 °C": "the cycles deposit an excess of the co-reactant's metal, with solid C favoured; the co-reactant by itself, from the clean face, goes on depositing its own metal", "425 °C": "the equations couldn't be integrated", "450 to 650 °C": "the cycles deposit an excess of the co-reactant's metal, with solid C favoured; the co-reactant by itself, from the clean face, goes on depositing its own metal"}, "°C": [100, 150, 200, 250, 300, 350, 400], "Ni in a cycle": [0, 0, 0, 0, 0, 0, 0], "Al in a cycle": [0, 0, 0.0063, 0.011, 0.32, 2.3, 12], "Ni from the precursor alone, with no sink for its carbon": [0, 0, 0, 0, 0, 0, 0], "Ni from the precursor alone, if its residues can form solids, and its carbon graphite, with no barrier": [0, 0, 0, 0, 0, 0, 0], "atoms from Al(CH3)3 alone, in one dose after a long exposure of the clean face": [0.0066, 0, 0.0058, 0.0091, 0.28, 2.1, 12], "still_changing_in_the_last_cycle": "225, 275 and 325 °C", "C left in broken ligands by its first dose": [0, 0, 0, 0, 0, 0, 0], "at_325_°C_where_the_cycles_give_no_growth": {"left_on_each_nm2": {"Al*": 9.6, "C*": 9.0, "Al(CH3)*": 4.1}}}, "rev-vdW-DF2, if every adsorbate crowds every other": {"50 to 100 °C": "no growth of NiAl", "125 to 325 °C": "no growth of NiAl, with solid C favoured", "350 °C": "no growth of NiAl, with solid C favoured; the co-reactant by itself, from the clean face, goes on depositing its own metal", "375 to 650 °C": "the cycles deposit an excess of the co-reactant's metal, with solid C favoured; the co-reactant by itself, from the clean face, goes on depositing its own metal"}}, "one_simulated_cycle": {"about": "Cycle 100 of rev-vdW-DF2's simulation at 400 °C, on each nm². Only the largest amounts are given.", "doses": [{"dose": "Ni(iPr-dad)2", "gases_given_off_less_taken_up": {"Al(CH3)3(g)": 0.085, "CH3(g)": 0.052}, "left_after_its_purge": {"Al*": 10, "Al(CH3)*": 5.1, "C*": 4.0, "CH2C(CH2)N*": 1.6, "N*": 1.3, "CHCHN*": 0.22}, "change_in_solids": {"Al(s)": 0.23}}, {"dose": "Al(CH3)3", "gases_given_off_less_taken_up": {"CH3(g)": 11, "Al(CH3)3(g)": -3.7, "H2(g)": 0.025, "C2H2(g)": 0.012}, "left_after_its_purge": {"Al*": 10, "Al(CH3)*": 5.4, "C*": 4.0, "CH2C(CH2)N*": 1.6, "N*": 1.3, "CHCHN*": 0.22}, "change_in_solids": {"Al(s)": 3.4}}]}, "simulated_window_up_to_400_°C": {"rev-vdW-DF2": "none", "r²SCAN+rVV10": "none", "optB88-vdW": "none", "RPBE": "none", "agreement": "No functional has one.", "rev-vdW-DF2, if every adsorbate crowds every other": "none"}}